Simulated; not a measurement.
{"property": "how strain changes a hop's barrier", "host": "bixbyite Sc2O3", "formula": "Sc2O3", "defect": "Al on a site of Sc paired with a vacancy of Sc", "symbol": "Al_Sc–v_Sc", "method": "Plane-wave PAW DFT, in a supercell of 160 sites with one k-point away from Γ, Gaussian smearing of 0.01 eV and no symmetry, at 0 K and without vibrations, dispersion or spin–orbit coupling. The starts are the lowest form and the highest saddle of the lowest path for long-range travel that a search with elastic bands had found in r²SCAN, without strain and with an older build. That path keeps the vacancy within 4.8 Å of the guest. r²SCAN relaxed the atoms to 0.005 eV/Å without strain, and to 0.01 at each strain of the series. The saddle, to twice those forces, came from a minimum-mode search that tested its curvature and order once but not its ends, and was mostly followed by relaxations across that mode and our own Newton steps along it. HSE06 and PBEsol each moved the atoms again, without strain. Each method has its own lattice and elastic constants, and its cutoff's middle is 570 eV in r²SCAN, 510 eV in HSE06 and 510 eV in PBEsol. Each relaxed cell was searched for lower electronic states. A strained one starts from the unstrained structure and magnetic order, so another form may come lower under strain. Dipoles come from the stress less the perfect supercell's, averaged over the defect's own symmetry. Charged formation energies have Kumagai and Oba's correction, with r²SCAN's static permittivity and its slope in the strain. Their dipoles take the band edge's own slope, in place of the program's estimated offset. A barrier is a plain difference of energies.", "known_error": "This kind missed its check against measurements. The main methods missed five measured migration volumes, all small, by 93% of their mean size on average. Only one was in a host with a gap, germanium, where r²SCAN has the right sign but over twice the size. No saddle's anisotropy was checked. A migration volume can depend on the supercell's size, mostly in oxides and Ge. In r²SCAN a larger supercell changed 13 of 77 migration volumes by over 10% and 0.5 Å³, with a median of 19% among those. Ten of them were among the 32 in oxides, and two among the five in Ge.", "definitions": "Strain and stress are positive in tension. The conventional cell's a lies along x and its b in the plane of x and y, and tensors are listed as xx, yy, zz, yz, xz and xy. The elastic dipole is minus the formation energy's slope in the strain, with the atoms' chemical potentials fixed. The relaxation volume is that energy's slope in the pressure, where 1 Å³ is 6.24 meV/GPa. It's the crystal's change of volume at a fixed number of sites. An atom's listed neighbours are only its nearest, and may leave out bonds that are over about a tenth longer. So these volumes and the series leave out the new site that a vacancy's atom may take elsewhere, which its formation volume and enthalpy would include. A charged defect's values depend on where its electrons go, and have the Fermi level tied to the valence band's top unless they name the conduction band. Where a strain splits either edge, dipoles and slopes take its mean. The barrier is the saddle's energy over the lowest form's, which needn't lie beside it, and leaves out the defect's formation. The migration dipole is the saddle's less the mean over the lowest form's orientations, and a positive migration volume means that pressure raises the barrier. Under biaxial strain the crystal is a film on the named plane with a free face, and under uniaxial stress a bar along the named direction with free sides, both by linear elasticity. Slopes are for the printed orientation under each equivalent plane or direction. The series takes at each sign the one that lowers the energy most, as if the defect could turn, and does so for the form and the saddle separately, so it gives the easiest copy of this hop, which needn't be enough for long-range travel. The barrier's slopes hold only while a strain splits the lowest form's orientations by less than kT.", "notes": ["Another saddle on the path lay within 0.15 eV of this one, and could become the highest under strain.", "Another form lay within 0.15 eV of the lowest, and could fall below it under strain.", "At the charge -3: In the search this pair lay above its separated parts at every Fermi level, so it isn't bound, and would last only while they can't move.", "This charge needn't be the stable one at a given Fermi level."], "host_crystal": {"space_group": "Ia-3", "a_b_c_Å": {"r²SCAN": [9.834, 9.834, 9.834], "HSE06": [9.825, 9.825, 9.825], "PBEsol": [9.788, 9.788, 9.788]}, "volume_per_atom_Å3": {"r²SCAN": 11.89, "HSE06": 11.85, "PBEsol": 11.72}, "bulk_modulus_GPa": {"r²SCAN": 182, "HSE06": 182, "PBEsol": 179}, "elastic_constants_in_r²SCAN_GPa": {"C11": 288, "C12": 129, "C44": 93}, "band_gap_eV": {"r²SCAN": 4.44, "HSE06": 5.71, "PBEsol": 3.86}, "gap_under_pressure_meV_per_GPa": {"r²SCAN": 8.3, "HSE06": 8.1, "PBEsol": 6.1}}, "lowest_form": {"charge": -3, "net_spin_μB": 0, "structure_in_r²SCAN": {"point_group_within_0.1_Å": "1", "in_words": "One Al has 5 O at 1.83 to 2.03 Å, and lies 0.19 Å from a site of Sc, which in the perfect crystal has 6 neighbours at a mean 2.12 Å. A site of Sc, which in the perfect crystal has 6 neighbours at a mean 2.12 Å, is empty, with 5 O at 2.33 to 2.40 Å and 1 O at 2.58 Å from its middle. The host's other largest moves are O by 0.54 Å.", "nearest_atoms_Å": ["Al 1.18 0.05 -1.12", "O 0.16 -1.39 -0.63", "O 0.26 0.83 -2.54", "O 0.25 1.35 -0.06", "O 2.32 -0.89 -2.40", "O 2.75 1.12 -0.40", "O 0.38 -1.16 2.50", "O -2.76 1.06 -0.28", "O -2.60 -1.62 2.24", "O -2.32 1.35 2.70"]}, "Bader_charges_and_volumes_in_r²SCAN": "Al +2.58 e and 3.6 Å³; the perfect host's O -1.40 e and 14.1 Å³; the perfect host's Sc +2.10 e and 8.6 Å³", "elastic_dipole_eV": {"r²SCAN": [4.8, 0.7, 2.1, 0.7, 1.7, 1.6], "HSE06": [5.7, 1.5, 3.1, 0.6, 1.8, 1.6], "PBEsol": [4.9, 1.3, 2.3, 1.0, 1.5, 1.9]}, "relaxation_volume_Å3": {"r²SCAN": 2.2, "HSE06": 3.0, "PBEsol": 2.5}, "relaxation_volume_with_the_Fermi_level_at_the_conduction_band_Å3": {"r²SCAN": -1.7, "HSE06": -0.9, "PBEsol": -0.4}}, "saddle": {"charge": -3, "net_spin_μB": 0, "structure_in_r²SCAN": {"point_group_within_0.1_Å": "1", "in_words": "One Al has 5 O at 1.82 to 1.94 Å, and lies 0.25 Å from a site of Sc, which in the perfect crystal has 6 neighbours at a mean 2.12 Å. One Sc lies between the sites, with 3 O at 1.90 to 2.09 Å and 1 O at 2.51 Å. A site of Sc, which in the perfect crystal has 6 neighbours at a mean 2.12 Å, is empty, with 3 O at 2.06 to 2.18 Å and 3 O at 2.34 to 2.37 Å from its middle. A site of Sc, which in the perfect crystal has 6 neighbours at a mean 2.12 Å, is empty, with 6 O at 2.14 to 2.43 Å from its middle. The host's other largest moves are O by 0.52 Å, O by 0.35 Å and O by 0.34 Å.", "nearest_atoms_Å": ["Sc -0.89 -0.68 0.04", "Al 1.92 1.30 -0.68", "O 0.90 -0.05 0.00", "O 0.93 1.99 -2.11", "O 3.43 2.25 0.05", "O 0.94 2.62 0.34", "O 3.00 0.28 -1.93", "O -1.50 -0.14 -1.79", "O -1.87 -2.41 0.65", "O -1.81 -0.41 2.36", "O 0.89 -2.80 0.32", "O -1.99 2.07 0.18", "O -2.05 -2.96 -2.17", "O 0.88 -2.55 -2.61", "O -1.62 2.49 3.10", "O 1.07 -0.03 2.93", "O 3.38 -0.45 0.77"]}, "Bader_charges_and_volumes_in_r²SCAN": "Al +2.59 e and 3.5 Å³; Sc +2.06 e and 10.3 Å³", "elastic_dipole_eV": {"r²SCAN": [9.4, 2.2, -3.1, -2.9, 4.0, 3.7], "HSE06": [10.5, 3.2, -2.2, -2.9, 4.1, 3.4], "PBEsol": [9.5, 2.8, -2.5, -2.7, 3.8, 3.7]}, "relaxation_volume_Å3": {"r²SCAN": 2.5, "HSE06": 3.4, "PBEsol": 2.9}, "relaxation_volume_with_the_Fermi_level_at_the_conduction_band_Å3": {"r²SCAN": -1.5, "HSE06": -0.5, "PBEsol": 0.0}}, "hop": {"largest_moves_between_its_ends": "Sc by (-0.6, 1.5, 1.2) Å", "barrier_eV": {"r²SCAN": 2.09, "HSE06": 2.15, "PBEsol": 2.03}, "migration_dipole_eV": {"r²SCAN": [6.9, -0.3, -5.6, -2.9, 4.0, 3.7], "HSE06": [7.2, -0.2, -5.6, -2.9, 4.1, 3.4], "PBEsol": [6.8, 0.1, -5.2, -2.7, 3.8, 3.7]}, "migration_volume_Å3": {"r²SCAN": 0.3, "HSE06": 0.4, "PBEsol": 0.5}, "slopes_of_the_barrier": {"meV_per_%_of_biaxial_strain": {"(0 0 1)": {"r²SCAN": -117, "HSE06": -119, "PBEsol": -116}, "(0 1 0)": {"r²SCAN": -16, "HSE06": -17, "PBEsol": -15}, "(1 0 0)": {"r²SCAN": 122, "HSE06": 120, "PBEsol": 114}}, "meV_per_%_of_strain_under_uniaxial_stress": {"[1 1 0]": {"r²SCAN": -90, "HSE06": -87, "PBEsol": -90}, "[1 -1 0]": {"r²SCAN": 1, "HSE06": -3, "PBEsol": 2}, "[1 0 -1]": {"r²SCAN": 43, "HSE06": 45, "PBEsol": 41}, "[1 0 1]": {"r²SCAN": -55, "HSE06": -58, "PBEsol": -52}, "[0 1 -1]": {"r²SCAN": 11, "HSE06": 10, "PBEsol": 10}, "[0 1 1]": {"r²SCAN": 82, "HSE06": 81, "PBEsol": 76}}}, "classical_rates_with_an_assumed_prefactor_of_1e13_per_s": {"at_400_°C": {"log10_of_hops_per_s": {"r²SCAN": -2.7, "HSE06": -3.1, "PBEsol": -2.2}, "factor_at_1_GPa_of_pressure": {"r²SCAN": 0.97, "HSE06": 0.96, "PBEsol": 0.95}, "range_of_the_methods_in_decades": 0.9}}}, "agreement_of_the_methods": "Each of the defect's volumes and slopes has 3 methods. Of the 12 that aren't close to zero, they agree on every sign, and their range is a median 9% of the largest size.", "series_in_r²SCAN": {"hydrostatic_pressure": {"volume_change_%": [-1.5, 0.0, 1.5], "pressure_GPa": [2.83, 0.0, -2.64], "lowest_form": {"mean_distance_from_Al_to_its_5_nearest_O_Å": [1.912, 1.92, 1.928], "mean_distance_from_an_empty_site_of_Sc_to_its_neighbours_Å": [2.378, 2.407, 2.435]}, "saddle": {"mean_distance_from_Al_to_its_5_nearest_O_Å": [1.888, 1.897, 1.906], "mean_distance_from_an_empty_site_of_Sc_to_its_neighbours_less_any_that_has_left_its_site_Å": [2.262, 2.284, 2.305]}, "barrier_eV": [2.095, 2.092, 2.085]}, "biaxial_strain_on_(0 0 1)_unless_another_is_named": {"strain_%": [-2.0, -1.0, 0.0, 1.0, 2.0], "stress_GPa": [-6.42, -3.11, 0.0, 2.92, 5.64], "volume_change_per_unit_strain": 1.1, "lowest_form": {"plane": ["(1 0 0)", "(1 0 0)", null, "(0 1 0)", "(0 1 0)"], "mean_distance_from_Al_to_its_5_nearest_O_Å": [1.903, 1.911, 1.92, 1.923, 1.926], "mean_distance_from_an_empty_site_of_Sc_to_its_neighbours_Å": [2.368, 2.387, 2.407, 2.431, 2.455]}, "saddle": {"plane": ["(1 0 0)", "(1 0 0)", null, "(0 0 1)", "(0 0 1)"], "mean_distance_from_Al_to_its_5_nearest_O_Å": [1.881, 1.889, 1.897, 1.905, 1.914], "mean_distance_from_an_empty_site_of_Sc_to_its_neighbours_less_any_that_has_left_its_site_Å": [2.252, 2.267, 2.284, 2.299, 2.317]}, "barrier_eV": [1.91, 2.006, 2.092, 1.997, 1.884]}, "uniaxial_stress_along_[1 1 0]_unless_another_is_named": {"strain_%": [-1.0, 0.0, 1.0], "stress_GPa": [-2.34, 0.0, 2.25], "volume_change_per_unit_strain": 0.42, "lowest_form": {"direction": ["[0 1 -1]", null, "[1 0 1]"], "mean_distance_from_Al_to_its_5_nearest_O_Å": [1.922, 1.92, 1.922], "mean_distance_from_an_empty_site_of_Sc_to_its_neighbours_Å": [2.398, 2.407, 2.416]}, "saddle": {"direction": ["[0 1 1]", null, "[1 1 0]"], "mean_distance_from_Al_to_its_5_nearest_O_Å": [1.893, 1.897, 1.901], "mean_distance_from_an_empty_site_of_Sc_to_its_neighbours_less_any_that_has_left_its_site_Å": [2.276, 2.284, 2.287]}, "barrier_eV": [2.036, 2.092, 2.038]}}, "run_times": ["r²SCAN relaxation and search for lower states of the perfect supercell, in the DFT code (160 atoms): 311 s on 8 vCPUs (AMD EPYC).", "r²SCAN relaxation and search for lower states, in the DFT code (159 atoms): 379 s on 8 vCPUs (Intel Xeon).", "r²SCAN relaxations and searches for lower states under strain of the perfect supercell, in the DFT code, 8 runs (160 atoms): 413 to 1,122 s each on 8 vCPUs (AMD EPYC).", "r²SCAN relaxations and searches for lower states under strain, in the DFT code (159 atoms): 2,450 s on 8 vCPUs (Intel Xeon).", "r²SCAN saddle search and search for lower states, in the DFT code (159 atoms): 1,007 s on 8 vCPUs (Intel Xeon).", "r²SCAN saddle searches and searches for lower states under strain, in the DFT code (159 atoms): 3,473 s on 8 vCPUs (Intel Xeon).", "HSE06 relaxation and search for lower states of the perfect supercell, in the DFT code (160 atoms): 33 s on one H200.", "HSE06 relaxation and search for lower states, in the DFT code (159 atoms): 35 s on one H100.", "HSE06 saddle search and search for lower states, in the DFT code (159 atoms): 46 s on one H100.", "PBEsol relaxation and search for lower states of the perfect supercell, in the DFT code (160 atoms): 114 s on 8 vCPUs (AMD EPYC).", "PBEsol relaxation and search for lower states, in the DFT code (159 atoms): 183 s on 8 vCPUs (AMD EPYC 9755).", "PBEsol saddle search and search for lower states, in the DFT code (159 atoms): 246 s on 8 vCPUs (AMD EPYC 9755)."]}